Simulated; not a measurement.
{"formula": "Li2BaNb2O7", "space_group": "C2/m", "property": "refractive index and optical absorption", "method": {"name": "r²SCAN by independent particles, moved to HSE06's gap, without excitons, local fields, phonons or spin–orbit coupling", "program": "dft", "known_error": "In our tests on 54 crystals with direct gaps over 1.2 eV, it missed the refractive index measured below the gap by 3% on average, while Abbe numbers were about a quarter too high, and absorption near the edge was often only half the measured."}, "notes": ["The onsets share the error of HSE06's gap. In our tests on 25 oxides of early transition metals to which it gave 2 to 4 eV, HSE06 missed the measured gap, mostly an edge of absorption, by 0.4 eV on average, and was usually too wide.", "The remaining notes are on the crystal's structure and ground state.", "The gap in r²SCAN is typically 20 to 30% too narrow, by our tests."], "values": {"refractive_index_at_long_wavelengths": 2.13, "electronic_permittivity": 4.55, "refractive_index_at_589_nm": 2.2, "refractive_index_at_589_nm_by_polarisation": {"at 32° from a": 2.16, "along b": 2.2, "at 49° from c": 2.23}, "birefringence_at_long_wavelengths": 0.063, "birefringence_at_589_nm": 0.065, "abbe_number": 24, "onset_of_direct_absorption_at_1_per_μm_eV": 4.38, "onset_above_band_gap_eV": 1.11, "onset_of_direct_absorption_at_10_per_μm_eV": 4.52, "direct_absorption_at_589_nm_per_μm": 0, "efficiency_of_an_ideal_solar_cell_0.5_μm_thick_by_direct_absorption_percent": 0.1}, "structure": {"cell": {"a": 5.674, "b": 5.672, "c": 9.389, "beta": 107.26}, "sites": [["Li", "4g", 0, 0.2459, 0], ["Ba", "2c", 0, 0, 0.5], ["Nb", "4i", 0.395, 0, 0.2599], ["O", "2d", 0, 0.5, 0.5], ["O", "4i", 0.2766, 0, 0.0538], ["O", "8j", 0.1358, 0.2498, 0.2759]], "relaxed_in": "r²SCAN", "starting_structure": "a calculated one from the Alexandria database"}, "ground_state": {"method": "r²SCAN", "program": "dft", "energy_above_hull_meV_per_atom": 18, "magnetic_order": "none"}, "notes_on_the_results": {"notes": ["Every transition is moved up by 0.97 eV, which makes the least direct gap 3.65 eV, as in HSE06. The band gap in HSE06 is 3.26 eV, and without phonons nothing is absorbed between the two.", "The transition across r²SCAN's least direct gap, at Γ, is forbidden or nearly so: its Kane energy 2|p|²/m is under 0.01 eV. The first transition at that point whose mean Kane energy is 1 eV or more lies 0.79 eV higher.", "Direct absorption that is under 1 per μm, but can still matter in a thick piece, begins at the least direct gap of 3.65 eV.", "Some polarisation reaches 1 per μm at 3.88 eV, and at 4.76 eV all of them do, a spread of 0.88 eV. The first polarisation lies along b and the last perpendicular to the ab plane, 90° apart. In between, the strongest absorption falls back to 1.5 per μm, at 4.35 eV.", "Up to 11 eV, the mean ε₂, smoothed by 0.1 eV, has peaks of 7.6 at 6.5 eV and 6.3 at 9.6 eV."]}, "run_times": {"this_property": ["HSE06 single point with band energies (12 atoms, 75 k-points, bands at 5 k-points): 27 s on 16 vCPUs (Intel Xeon).", "r²SCAN single point with independent-particle optics (12 atoms, 120 k-points, 60-point k-mesh for the optics, 91 bands, k·p interpolation between the k-points): 63 s on 4 vCPUs (Intel Xeon).", "r²SCAN single point with independent-particle optics (12 atoms, 120 k-points, 1 k-point for the optics, 34 empty bands): 11 s on 4 vCPUs (Intel Xeon).", "Together these used 12 vCPU-minutes."]}}